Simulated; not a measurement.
{"formula": "TbS2", "space_group": "P4/nmm", "property": "Seebeck coefficient against doping and temperature", "of": {"carriers": "electrons"}, "method": {"name": "Boltzmann equation at a constant relaxation time, on HSE06's bands without spin–orbit coupling, as our own script fitted them to its levels and r²SCAN's", "program": "Our DFT code and BoltzTraP2 26.3.1", "known_error": "In our tests on five undoped semimetals at 300 K, it had the wrong sign in two, and missed the measured coefficients by 8 to 79 μV/K, while it gave another, Fe₂VAl, a false gap of about 1 eV. In later tests with our DFT code on ScAs and WSi₂, whose bands overlap by over 1 eV, it had the right signs, and missed their small coefficients by up to 7 μV/K. Our only test on a doped crystal whose bands overlap by over 0.1 eV in r²SCAN was Cu₃SbSe₄, which is really a semiconductor, and there it missed measured coefficients by up to 370 μV/K. Those tests were with spin–orbit coupling."}, "notes": ["Each mass is that of one parabolic band with as many electrons and the same conductivity or Seebeck coefficient. Those are of the electrons alone, and count the undoped crystal's own among them.", "The values without an axis are for grains of all orientations side by side.", "While one sign of carrier conducts, the coefficient depends on how the relaxation time changes with energy, and not on its length. The second set of values has scattering in proportion to the density of states, which in doped crystals missed measurements by more, nearly always falling short, and sometimes had the wrong sign. Among undoped semimetals it had the measured sign in CoSi, NbP, NbAs, TaAs and ScAs, but on r²SCAN's bands not in Fe₂VAl.", "Doping only moves the Fermi level in the static crystal's bands, which is crude at 10²¹ per cm³. Phonon drag and polarons are left out, and whether the crystal can be so doped or so heated isn't calculated.", "The remaining notes are on the crystal's structure and ground state.", "A real form can lie above another if it is made at high pressure or temperature. DFT can also misrank two forms, as r²SCAN puts rutile above anatase, and hcp Co above bcc.", "Tb is calculated as trivalent, with its 4f electrons held in the core, so their moment and levels are left out. Its PAW file is pslibrary's, regenerated with an added f projector that was set by agreement with VASP."], "caution": "Some of these results are doubtful; see the notes after them.", "values": {"seebeck_coefficient_microvolt_per_K": null}, "structure": {"origin_choice": 2, "cell": {"a": 3.872, "c": 7.958}, "sites": [["Tb", "2c", 0.25, 0.25, 0.2734], ["S", "2a", 0.75, 0.25, 0], ["S", "2c", 0.25, 0.25, 0.6323]], "relaxed_in": "r²SCAN", "starting_structure": "a calculated one from the Materials Project"}, "ground_state": {"method": "r²SCAN", "program": "our DFT code", "energy_above_hull_meV_per_atom": 73, "magnetic_order_without_4f_moments": "none"}, "notes_on_the_results": {"notes": ["The fit to HSE06's levels misses by more than our check allows. The interpolation misses further points by about 100 meV, which is more than our check allows. So the figures are only a guide, and aren't counted as this crystal's values.", "The bands are r²SCAN's, corrected by a fit to HSE06's own levels at 79 k-points. Near the edges the fit misses a point that is left out of it by about 104 meV, on average.", "The bands have an overlap of 5.23 eV, against an overlap of 4.51 eV in r²SCAN. A narrow gap or an overlap can change much with the method, and these results with it. The 4f electrons of Tb are held in the core. That leaves out their moments, which would scatter the carriers, and their levels, which may lie in the gap and trap them.", "Within 0.3 eV of their bottom, the conduction bands have minima at X (2 valleys). Valleys with a barrier of under 15 meV between them count as one.", "These bands leave out spin–orbit coupling, which our DFT code can't give with the PAW files that we made to hold 4f in the core. It would change the coefficient wherever it splits or moves a band's edge. In VASP's r²SCAN, the bands have an overlap of 4.51 eV with it, and an overlap of 4.51 eV without.", "BoltzTraP2 interpolated the bands from 740 k-points that symmetry leaves distinct, and misses further points in and around the overlap by about 100 meV.", "If the real crystal has a gap, even HSE06 may leave it too narrow or closed, since the structure was relaxed without one, which can move the bonds that set it.", "The undoped crystal's own electrons and holes change the coefficient by 10 μV/K or more up to 10²⁰ per cm³ at 300 K, up to 10²⁰ at 600 K and up to 10²⁰ at 900 K, and the second set's often at heavier doping and lower temperature too. Those values hang on the overlap, and on giving electrons and holes the same relaxation time.", "The undoped values hang on the overlap, and the coefficient above all on the assumption that electrons and holes have the same relaxation time.", "The highest power factor is sought among the dopings of 10¹⁷ to 10²¹ per cm³ that give the coefficient the carriers' own sign, and leave the Fermi level within 0.5 eV of the overlap. At 300 and 600 K it is still rising at one of those limits. At 300, 600 and 900 K its coefficient is under 100 μV/K in size, so the carriers' own conduction of heat would leave a poor thermoelectric.", "The remaining notes are on the crystal's structure and ground state.", "The crystal lies 73 meV per atom above another structure of this formula, one from the Materials Project in space group P2_1/c."]}, "run_times": {"this_property": ["Our DFT code, r²SCAN single point with band energies, 7 runs (6 atoms, 432 k-points): from 13 s (bands at 50 k-points) to 24 s (bands at 249 k-points) on 4 vCPUs (Intel Xeon), summing to 2.0 min.", "Gaussian-process model of a hybrid's correction to the bands, 4 runs: 2 s each on 4 vCPUs, summing to 8 s.", "Our DFT code, HSE06 single point with band energies, 3 runs (6 atoms, 64 k-points, light settings): from 62 s (bands at 16 k-points) to 1.7 min (bands at 28 k-points) on 16 vCPUs (Intel Xeon), summing to 3.9 min.", "BoltzTraP2, band interpolation and Boltzmann transport (6 atoms, 18 bands, 740 irreducible k-points): 31 s on 4 vCPUs (Intel Xeon).", "BoltzTraP2, band interpolation and search for valleys (6 atoms, 18 bands, 740 irreducible k-points): 20 s on 4 vCPUs (Intel Xeon).", "Together these used 74 vCPU-minutes."]}}